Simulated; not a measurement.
{"formula": "AgSb2TeS3", "space_group": "R-3m", "property": "relaxed structure and formation energy", "method": {"name": "r²SCAN+rVV10", "program": "dft"}, "notes": ["A learned potential took the relaxation's first steps, and DFT finished it. No distortion of lower symmetry was looked for, except any that an order of spins or orbitals brings, so the crystal may be unstable against one.", "The values with spin–orbit coupling rest on a further run, with no atom moved. All the others leave it out.", "The hull is built from a list of measured and predicted phases of these elements, in the same method. Most of those were relaxed by a learned potential and then loosely by DFT, which in a few left the potential's cell as it was.", "In our tests the cohesive energies of 22 transition metals missed by 0.4 eV per atom on average, and a compound carries its elements' errors in proportion.", "The states at the Fermi level are averaged over about 0.1 eV.", "A label such as Sb1 counts that element's sites, in the structure's order.", "The formation energy is relative to fcc Ag, rhombohedral Sb, trigonal Te and orthorhombic S₈.", "Our list of phases has no other structure of this formula, so none was compared."], "values": {"formation_energy_eV_per_atom": -0.16, "energy_above_hull_meV_per_atom": 86, "cohesive_energy_eV_per_atom": 3.09, "band_gap_eV": 0.0, "states_at_fermi_level_per_eV_per_atom": 0.34, "unenhanced_sommerfeld_coefficient_mJ_per_K2_per_mol_of_atoms": 0.8, "density_g_per_cm3": 5.32, "volume_Å3_per_atom": 25.66, "magnetic_order": "none", "formation_energy_with_spin_orbit_eV_per_atom": -0.152, "band_gap_with_spin_orbit_eV": 0.0, "states_at_fermi_level_with_spin_orbit_per_eV_per_atom": 0.35, "dimensions_of_bonding": 3, "is_polar": false, "nearest_neighbours_Å": {"Ag–S": 2.45, "Sb–S": 2.69, "Ag–Te": 2.96}, "neighbours": {"Ag": "3 S at 2.45 Å and 1 Te at 2.96 Å [AgS₃Te, with angles of 94 and 120°]", "Sb1": "6 S at 2.76 Å [SbS₆ octahedron, angles 84 to 96°]", "Sb2": "4 S at 2.69 Å and 2 Te at 3.00 Å [SbS₄Te₂ octahedron, angles 86 to 94°]", "Te": "1 Ag at 2.96 Å and 3 Sb at 3.00 Å", "S": "1 Ag at 2.45 Å and 3 Sb (2 at 2.69 and 1 at 2.76 Å)"}, "shortest_distances_of_other_pairs_Å": {"Ag–Ag": 3.38, "Sb–Sb": 3.97}, "lowest_mixture_of_other_formulas": [{"formula": "Sb2S3", "space_group": "Pnma", "share_of_atoms": 0.714, "formation_energy_eV_per_atom": -0.319, "structure_is_from": "the Materials Project"}, {"formula": "Ag2Te", "space_group": "P2_1/c", "share_of_atoms": 0.214, "formation_energy_eV_per_atom": -0.081, "structure_is_from": "the Materials Project"}, {"formula": "Te", "share_of_atoms": 0.071}], "energy_above_that_mixture_meV_per_atom": 86}, "structure": {"cell": {"a": 7.933, "c": 19.776}, "sites": [["Ag", "6c", 0, 0, 0.4146], ["Sb", "3a", 0, 0, 0], ["Sb", "9d", 0.5, 0, 0.5], ["Te", "6c", 0, 0, 0.2649], ["S", "18h", 0.155, 0.845, 0.0891]], "relaxed_in": "r²SCAN+rVV10", "before_relaxation": {"source": "a calculated one from the Alexandria database", "space_group": "R-3m", "cell": {"a": 8.002, "c": 20.208}, "sites": [["Ag", "6c", 0, 0, 0.4071], ["Sb", "3a", 0, 0, 0], ["Sb", "9d", 0.5, 0, 0.5], ["Te", "6c", 0, 0, 0.2629], ["S", "18h", 0.1544, 0.8456, 0.0893]]}}, "notes_on_the_results": {"notes": ["Through its 1 Te and 3 S, Ag shares corners with 12 Sb. Through its 6 S, Sb1 shares edges with 6 Sb, and corners with 6 Ag. Through its 2 Te and 4 S, Sb2 shares edges with 6 Sb, and corners with 6 Ag.", "No lower state came from starting with parallel or opposed spins."], "on_the_method": {"known_error": "On compounds with a large volume per atom in our tests, it missed measured formation enthalpies by 0.06 eV per atom and volumes by 1.7% on average. Its competing phases and elements may have used any of our builds. Put on one zero, their energies agreed within 0.13 meV per atom in nine of ten, but about one magnetic run in fifty ended in another state."}}, "run_times": {"relaxation_and_ground_state": ["The learned potential PET-MAD, first guess at the structure, which DFT may not use (14 atoms): 16 s on 4 vCPUs (AMD EPYC).", "r²SCAN+rVV10 single point, 3 runs (14 atoms): from 14 s (3×3×3 k-mesh, spin-polarised) to 16 s (128 k-points, light settings) on 4 vCPUs (AMD EPYC), summing to 45 s.", "r²SCAN+rVV10 single point, 8 runs: from 8 s (14 atoms, 98 k-points, spin-polarised, light settings) to 29 s (28 atoms, 64 k-points, spin-polarised, light settings) on 16 vCPUs (AMD EPYC), summing to 1.7 min.", "r²SCAN+rVV10 relaxation (14 atoms, 5×5×5 k-mesh, 7 steps): 15 s on 16 vCPUs (AMD EPYC).", "r²SCAN+rVV10 single point with band energies (14 atoms, 5×5×5 k-mesh, bands at 90 k-points): 12 s on 16 vCPUs (AMD EPYC).", "r²SCAN+rVV10 single point with density of states (14 atoms, 4×4×4 k-mesh, 8×8×8 k-mesh for the density of states): 10 s on 16 vCPUs (AMD EPYC).", "r²SCAN+rVV10+SOC single point with density of states (14 atoms, 4×4×4 k-mesh, 8×8×8 k-mesh for the density of states): 22 s on 16 vCPUs (AMD EPYC).", "Together these used 48 vCPU-minutes."]}}